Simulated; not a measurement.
{"formula": "NaLiTiS3", "space_group": "P2_1/m", "property": "orbital make-up of the electronic states", "method": {"name": "r²SCAN, with Löwdin's projections of the states", "program": "our DFT code", "known_error": "In our tests on 61 crystals, our DFT code and VASP agreed within 0.05 eV on a centre and 1 point on a share nine times in ten, but another choice of orbitals often changes a share by 10 to 60% of itself, and typically moves a centre by 0.1 eV, or by 0.3 for an early metal's d and 0.7 for a metal's p."}, "notes": ["Our DFT code projects the states on free atoms' orbitals, made orthogonal by Löwdin's method, and our own script averages over energy, so counts and shares are approximate.", "A shell's centre is the mean energy of the middle 80% of its filled states, over all its element's atoms, and its marks are the means around their 10% and 90% points. Its count includes its share of the bonds, so a formally empty shell has one too.", "Energies are from the valence-band top, and states are counted down to −17 eV. A shell may have gaps between its marks, so its centre is a mean and needn't be a level. Weight in a distant band can pull a mark far out, and the centre too.", "The shares of the highest filled and the lowest empty state are means over any states that are degenerate with them. Those within 0.3 eV can differ, since a flatter band nearby can outweigh that state.", "The rest of the states lies in shells that aren't named, such as most elements' outer s, or in no orbital, as between the atoms. Most metals' empty p shells aren't projected on, so their neighbours' counts and shares take in part of that weight."], "structure": {"cell": {"a": 6.896, "b": 3.554, "c": 9.013, "beta": 89.34}, "sites": [["Na", "2e", 0.075, 0.25, 0.334], ["Li", "2e", 0.7121, 0.25, 0.0143], ["Ti", "2e", 0.3992, 0.25, 0.6861], ["S", "2e", 0.1356, 0.25, 0.834], ["S", "2e", 0.4253, 0.25, 0.1845], ["S", "2e", 0.7059, 0.25, 0.4861]], "relaxed_in": "r²SCAN", "starting_structure": "a calculated one from the Alexandria database"}, "values": {"filled_shells": {"Ti 3d": {"electrons_per_atom": 2.6, "centre_eV": null, "lower_mark_eV": null, "upper_mark_eV": -1.2}, "S 3p": {"electrons_per_atom": 4.9, "centre_eV": -2.23, "lower_mark_eV": -3.8, "upper_mark_eV": -0.7}}, "shares_within_0.3_eV_of_the_valence_band_top_percent": {"S 3p": 92, "Ti 3d": 6, "the rest": 2}, "shares_within_0.3_eV_of_the_conduction_band_bottom_percent": {"Ti 3d": 82, "S 3p": 13, "the rest": 5}, "shares_of_the_highest_filled_state_percent": {"S 3p": 96, "Ti 3d": 2, "the rest": 1}, "shares_of_the_lowest_empty_state_percent": {"Ti 3d": 79, "S 3p": 14, "the rest": 7}}, "ground_state": {"method": "r²SCAN", "program": "our DFT code", "energy_above_hull_meV_per_atom": 17, "magnetic_order": "none"}, "notes_on_the_results": {"notes": ["Part of Ti 3d lies far down, among the s bands, which pull its lower mark down to −7.1 eV, and can pull its centre too, which comes out at −2.64 eV, so neither is given as a value.", "The remaining notes are on the crystal's structure and ground state.", "At its size, the gap in r²SCAN is typically 20 to 40% too narrow, by our tests, and can be under half the real one."]}, "run_times": {"this_property": ["Our DFT code, r²SCAN single point with density of states (12 atoms, 84 k-points, 768-point k-mesh for the density of states): 23 s on 16 vCPUs (Intel Xeon)."]}}